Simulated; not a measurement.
{"material": "amorphous SiO₂/largely crystalline HfO₂ with an oxide layer of 75% Eu and 25% Rb", "family": "dipole layers between amorphous silica and largely crystalline hafnia", "design": {"dopant": "Rb", "codopant": "Eu", "share": 75}, "added_cations_1e14_per_cm2": {"Eu": 5.44, "Rb": 1.81}, "method": "Learned potentials made this structure. NEP89 quenched the two films, and PET-MAD relaxed them, and then, with every mass set to 25 u, melted the middle of the stack at 5000 K, held it at 3200 K for 4.5 ps, cooled it to 1400 K in 9 ps and then to 100 K, and relaxed it. r²SCAN in VASP at 420 eV (PAW, Γ point, dipole correction) then relaxed it for up to 12 steps, towards 0.12 eV/Å. Atoms tagged 0 stayed where the potentials put them, and those tagged 2 moved as one body. A threshold shift is the vacuum step of a blank, which is the same stack with a layer of HfO₂, less this stack's. The learned potential is poor for open 4f shells, so it melted Y in place of Eu, and only the DFT relaxation tells the two apart. There Eu is trivalent, with its 4f electrons held in the core, so their levels are left out of the gap. Our DFT code has no PAW file of Eu, Gd or Yb with 4f in the core, so VASP calculated these cells. The undoped ones are our DFT code's.", "check_against_measurements": "This method missed its check: for six elements, differences between mean shifts were 0.32 V off, where 0.25 was allowed and predicting no change gives 0.44. That supports a large change's direction, and not its size. The other quantities are unchecked. No measured shift was compared for Eu. No measured shift was compared for Rb.", "limits": "There is no silicon channel, gate metal or fixed charge, and the layer was put at the interface by hand. The potentials have no explicit long-range electrostatics. PET-MAD's energies favour large dipoles more than r²SCAN's do, so it probably exaggerates differences between layers. The slab's free faces can set its gap. The melt's height is fixed by an assumed volume for each oxide, which the added thickness mostly repeats.", "note": "This is one small glass. Its step scatters from glass to glass by 0.6 to 1.2 V, depending on the layer, so only the mean of many is a prediction. A state's shares are of its weight inside VASP's PAW spheres, and another division would give other shares.", "zero_of_the_shifts": "The blank only adds HfO₂ to HfO₂, which should shift nothing, yet its vacuum step lies 0.26 ± 0.05 V from that of the stack with no layer, for an unknown cause. So the zero of these shifts is unsure by about that much, and those from the blank were mostly more negative than the measured ones.", "threshold_shift_of_all_cells_V": {"mean": -0.809, "standard_error": 0.083, "cells": 127, "mean_from_the_stack_with_no_layer": -0.547}, "r2SCAN": {"vacuum_step_hafnia_less_silica_eV": -2.006, "slab_gap_eV": 1.817, "highest_filled_state_shares": {"O": 0.98, "Si": 0.02, "Hf": 0.0, "Eu": 0.0, "Rb": 0.0}, "lowest_empty_state_shares": {"O": 0.14, "Si": 0.0, "Hf": 0.86, "Eu": 0.0, "Rb": 0.0}, "threshold_shift_V": 0.589, "largest_force_left_eV_per_angstrom": 0.483, "dopants": {"Eu": {"effective_coordination_number": 5.17, "oxygen_bond_angstrom": 2.298, "share_of_its_oxygens_on_Si": 0.33, "share_of_its_oxygens_on_Hf": 0.62}, "Rb": {"effective_coordination_number": 5.64, "oxygen_bond_angstrom": 3.012, "share_of_its_oxygens_on_Si": 0.79, "share_of_its_oxygens_on_Hf": 0.14}}, "Si_O_Si_bridges": 44, "oxygens_on_one_Si": 8, "O_O_bonds": 0}, "structure_from_the_learned_potentials": {"cell_angstrom": [10.5, 10.5, 29.0], "elements": "O O O O O O Si O O O O O Si Si O O Si O O Si O O Si Si O O O Si O Si Si O O O O O Si O O O Si O O Si Si Si O Si Si Si Si Si O O Si Si O O O O O Si O O Si O O O O O O O Hf O Hf Hf O Hf Hf Hf O Hf O O O O O O O Hf Hf O Hf Hf O O O O Hf O O O Hf O O O O Hf O O O O O Hf O O O Hf Hf Hf O Hf O O O Hf Hf O O O O O O O O O O Hf Hf O O O Hf O O O O Eu O O Eu O O Rb Eu Eu Eu Eu O O Rb O", "tags": "110111010000111101000011111101010110011010100010111110011111100110000001211121212222122121212111212211212112111221112111122221221122122221211122111111111111111111", "positions_angstrom": [[8.426, 3.699, 11.481], [2.092, 5.447, 11.204], [5.738, 10.232, 6.143], [4.343, 0.953, 10.524], [7.628, 2.778, 13.9], [4.404, 1.68, 13.021], [6.43, 6.566, 7.372], [1.111, 5.711, 14.468], [1.25, 0.537, 7.256], [0.655, 1.933, 5.136], [3.642, 8.702, 6.582], [6.142, 5.999, 8.893], [4.064, 0.068, 13.29], [4.551, 5.893, 9.381], [10.057, 1.315, 8.934], [3.744, 4.928, 13.332], [0.728, 7.141, 7.772], [2.226, 1.889, 9.292], [9.621, 7.134, 5.226], [8.644, 1.46, 8.111], [10.139, 5.967, 7.53], [3.02, 0.403, 5.463], [4.674, 2.211, 11.475], [9.203, 0.059, 12.262], [3.703, 3.426, 11.238], [8.468, 1.075, 11.265], [0.132, 10.028, 11.721], [8.161, 4.074, 13.055], [0.461, 9.756, 5.031], [3.551, 4.959, 11.757], [0.999, 1.764, 8.293], [3.77, 4.702, 8.762], [2.16, 6.698, 7.12], [0.773, 7.121, 9.455], [1.803, 8.01, 11.685], [4.944, 6.432, 6.657], [1.363, 0.512, 5.64], [7.782, 2.425, 9.122], [8.075, 9.386, 12.581], [7.773, 0.113, 7.885], [3.25, 0.631, 9.395], [8.379, 9.39, 5.714], [3.955, 0.089, 14.883], [7.14, 9.61, 6.771], [4.124, 10.233, 6.521], [3.674, 7.267, 7.292], [7.166, 5.283, 13.289], [10.28, 2.947, 6.121], [1.122, 6.702, 11.001], [6.754, 9.519, 13.577], [10.264, 5.991, 13.637], [7.734, 2.426, 10.734], [5.484, 1.558, 16.679], [0.056, 8.493, 7.177], [9.87, 8.713, 5.724], [1.704, 9.586, 11.449], [7.031, 0.34, 14.483], [10.34, 6.397, 12.013], [6.226, 2.512, 11.275], [9.625, 4.425, 13.722], [9.47, 0.81, 13.709], [9.252, 5.818, 6.174], [8.962, 2.128, 6.659], [4.668, 5.916, 11.027], [8.22, 1.426, 14.575], [9.746, 4.379, 5.53], [3.961, 7.389, 8.887], [6.796, 8.162, 7.435], [7.65, 5.815, 6.579], [4.055, 0.388, 8.014], [0.745, 3.134, 7.436], [2.28, 9.943, 9.977], [5.308, 6.776, 22.439], [8.799, 4.353, 19.932], [5.316, 0.682, 18.522], [8.915, 5.791, 18.505], [5.307, 2.892, 23.912], [7.068, 8.486, 19.747], [3.558, 4.188, 23.542], [1.814, 0.507, 18.61], [1.808, 2.892, 23.915], [7.059, 9.439, 23.54], [0.058, 0.409, 22.154], [7.058, 2.938, 21.958], [3.643, 9.895, 18.061], [5.31, 8.144, 23.91], [5.308, 0.084, 23.964], [0.064, 4.478, 18.152], [3.556, 2.937, 21.958], [1.87, 5.726, 18.622], [3.558, 9.438, 23.54], [6.794, 9.78, 18.061], [7.056, 4.188, 23.542], [0.036, 3.12, 19.777], [5.344, 7.058, 20.174], [1.697, 4.277, 20.071], [3.558, 0.41, 22.15], [1.863, 9.604, 20.055], [8.806, 6.774, 22.44], [0.061, 8.189, 21.954], [0.294, 9.724, 18.051], [8.857, 1.814, 20.295], [0.058, 9.436, 23.541], [1.754, 1.749, 20.312], [3.559, 5.661, 22.153], [0.222, 1.816, 18.249], [5.297, 2.06, 20.223], [1.808, 6.774, 22.438], [0.087, 6.973, 18.306], [2.242, 5.028, 16.803], [5.386, 4.039, 15.765], [8.808, 8.143, 23.911], [8.808, 0.085, 23.969], [7.224, 3.092, 19.957], [3.874, 4.779, 18.993], [3.486, 7.22, 18.255], [0.059, 2.936, 21.96], [6.842, 3.209, 16.74], [0.083, 8.41, 19.765], [3.398, 3.101, 19.892], [7.178, 1.893, 18.399], [5.309, 1.525, 22.44], [3.559, 8.187, 21.956], [1.808, 5.334, 23.965], [5.308, 5.334, 23.967], [5.287, 6.066, 18.319], [1.808, 1.524, 22.442], [8.809, 2.894, 23.915], [8.249, 4.858, 16.644], [6.452, 4.327, 18.512], [8.804, 5.334, 23.968], [7.056, 5.66, 22.152], [1.833, 7.075, 20.296], [7.062, 8.189, 21.955], [1.808, 8.143, 23.909], [7.06, 0.412, 22.152], [1.809, 0.084, 23.968], [3.587, 8.491, 19.833], [0.057, 4.188, 23.544], [8.535, 1.831, 16.102], [8.827, 9.512, 19.84], [8.854, 7.024, 20.273], [8.81, 1.526, 22.443], [0.056, 5.66, 22.154], [1.845, 2.436, 15.542], [3.407, 1.881, 18.329], [3.12, 7.988, 15.159], [0.513, 3.946, 15.94], [6.468, 8.33, 14.602], [5.299, 6.656, 16.396], [8.888, 0.473, 18.209], [2.638, 10.254, 12.593], [5.362, 9.744, 12.734], [7.558, 6.913, 11.033], [3.324, 5.934, 15.146], [4.631, 8.833, 16.167], [3.927, 2.354, 15.322], [7.264, 6.333, 15.158], [7.219, 7.013, 18.275], [5.292, 9.652, 20.075], [0.765, 9.194, 15.054], [9.263, 6.977, 14.419]]}, "structure_after_r2SCAN": {"cell_angstrom": [10.5, 10.5, 29.0], "elements": "O O O O O O Si O O O O O Si Si O O Si O O Si O O Si Si O O O Si O Si Si O O O O O Si O O O Si O O Si Si Si O Si Si Si Si Si O O Si Si O O O O O Si O O Si O O O O O O O Hf O Hf Hf O Hf Hf Hf O Hf O O O O O O O Hf Hf O Hf Hf O O O O Hf O O O Hf O O O O Hf O O O O O Hf O O O Hf Hf Hf O Hf O O O Hf Hf O O O O O O O O O O Hf Hf O O O Hf O O O O Eu O O Eu O O Rb Eu Eu Eu Eu O O Rb O", "tags": "110111010000111101000011111101010110011010100010111110011111100110000001211121212222122121212111212211212112111221112111122221221122122221211122111111111111111111", "positions_angstrom": [[8.544, 3.989, 11.306], [2.108, 5.587, 11.373], [5.738, 10.232, 6.143], [4.461, 1.1, 10.421], [7.707, 3.166, 13.643], [4.571, 1.854, 12.877], [6.43, 6.566, 7.372], [1.26, 6.115, 14.341], [1.25, 0.537, 7.256], [0.655, 1.933, 5.136], [3.642, 8.702, 6.582], [6.142, 5.999, 8.893], [4.194, 0.309, 13.356], [4.545, 5.888, 9.382], [10.061, 1.285, 8.926], [3.911, 4.91, 13.369], [0.728, 7.141, 7.772], [2.237, 1.927, 9.274], [9.621, 7.134, 5.226], [8.644, 1.46, 8.111], [10.139, 5.967, 7.53], [3.02, 0.403, 5.463], [4.784, 2.374, 11.332], [9.357, 0.396, 12.349], [3.715, 3.523, 11.21], [8.608, 1.354, 11.299], [0.278, 10.298, 11.854], [8.294, 4.473, 12.853], [0.461, 9.756, 5.031], [3.592, 5.032, 11.783], [0.999, 1.764, 8.293], [3.75, 4.708, 8.804], [2.16, 6.698, 7.12], [0.832, 7.18, 9.444], [1.841, 8.161, 11.716], [4.944, 6.432, 6.657], [1.363, 0.512, 5.64], [7.837, 2.508, 9.069], [8.231, 9.73, 12.708], [7.773, 0.113, 7.885], [3.3, 0.708, 9.389], [8.379, 9.39, 5.714], [4.132, 0.615, 14.935], [7.14, 9.61, 6.771], [4.124, 10.233, 6.521], [3.674, 7.267, 7.292], [7.368, 5.749, 13.025], [10.28, 2.947, 6.121], [1.181, 6.85, 11.003], [6.925, 9.918, 13.704], [10.354, 6.326, 13.571], [7.851, 2.66, 10.67], [5.639, 2.359, 16.683], [0.056, 8.493, 7.177], [9.87, 8.713, 5.724], [1.816, 9.751, 11.548], [7.142, 0.82, 14.51], [10.329, 6.65, 11.936], [6.319, 2.748, 11.152], [9.708, 4.772, 13.668], [9.595, 1.226, 13.766], [9.252, 5.818, 6.174], [8.962, 2.128, 6.659], [4.674, 6.001, 11.04], [8.307, 1.944, 14.502], [9.746, 4.379, 5.53], [3.961, 7.389, 8.887], [6.796, 8.162, 7.435], [7.65, 5.815, 6.579], [4.055, 0.388, 8.014], [0.745, 3.134, 7.436], [2.383, 10.042, 10.068], [5.516, 7.652, 22.435], [8.938, 5.151, 19.882], [5.485, 1.485, 18.517], [9.136, 6.619, 18.508], [5.515, 3.768, 23.909], [7.247, 9.296, 19.74], [3.765, 5.064, 23.539], [2.033, 1.349, 18.604], [2.016, 3.768, 23.911], [7.267, 10.315, 23.536], [0.266, 1.285, 22.15], [7.265, 3.814, 21.954], [3.811, 10.703, 18.106], [5.518, 9.02, 23.906], [5.515, 0.96, 23.961], [0.29, 5.342, 18.247], [3.764, 3.813, 21.954], [2.061, 6.546, 18.664], [3.766, 10.314, 23.536], [6.936, 10.518, 18.058], [7.263, 5.064, 23.539], [0.218, 3.95, 19.788], [5.534, 7.896, 20.227], [1.888, 5.09, 20.098], [3.766, 1.286, 22.147], [2.064, 10.453, 20.076], [9.014, 7.65, 22.437], [0.269, 9.065, 21.95], [0.555, 10.532, 18.062], [9.074, 2.646, 20.304], [0.266, 10.312, 23.538], [1.932, 2.59, 20.312], [3.767, 6.537, 22.15], [0.442, 2.694, 18.196], [5.499, 2.873, 20.255], [2.015, 7.65, 22.434], [0.294, 7.829, 18.289], [2.358, 5.928, 16.829], [5.875, 4.737, 15.498], [9.016, 9.019, 23.908], [9.015, 0.961, 23.966], [7.408, 3.87, 19.947], [4.006, 5.619, 19.042], [3.746, 8.083, 18.265], [0.267, 3.812, 21.957], [7.05, 3.889, 16.757], [0.299, 9.241, 19.763], [3.585, 3.922, 19.918], [7.358, 2.621, 18.433], [5.517, 2.401, 22.436], [3.767, 9.063, 21.952], [2.015, 6.21, 23.962], [5.515, 6.21, 23.963], [5.488, 6.812, 18.393], [2.016, 2.4, 22.438], [9.017, 3.77, 23.911], [8.468, 5.495, 16.766], [6.516, 5.018, 18.508], [9.012, 6.21, 23.965], [7.264, 6.536, 22.149], [2.041, 7.924, 20.292], [7.269, 9.065, 21.951], [2.015, 9.019, 23.905], [7.268, 1.288, 22.148], [2.017, 0.96, 23.964], [3.789, 9.346, 19.846], [0.265, 5.064, 23.54], [8.614, 2.51, 15.998], [9.02, 10.283, 19.795], [9.096, 7.828, 20.281], [9.018, 2.402, 22.44], [0.263, 6.536, 22.151], [2.258, 3.187, 15.664], [3.64, 2.667, 18.419], [3.393, 8.497, 14.966], [0.708, 4.525, 16.07], [6.708, 8.814, 14.834], [5.398, 7.134, 16.458], [9.088, 1.223, 18.118], [2.789, 10.391, 12.679], [5.51, 9.953, 12.868], [7.608, 7.406, 10.787], [3.515, 6.397, 15.009], [4.766, 9.369, 16.29], [4.258, 3.008, 14.952], [7.343, 6.674, 15.061], [7.384, 7.762, 18.333], [5.49, 10.489, 20.088], [0.805, 9.31, 15.236], [9.415, 7.333, 14.396]]}, "run_times": ["melt and quench of 2 cells with the learned potential PET-MAD, 64 runs (162 atoms): 2,958 to 5,435 s each on 4 vCPUs (AMD EPYC, Intel Xeon).", "r²SCAN relaxation in VASP, 127 runs (162 atoms): 1,085 to 6,194 s each on 16 vCPUs (AMD EPYC, Intel Xeon).", "HSE06 single point in VASP, 4 runs (162 atoms): 1,265 to 1,934 s each on 16 vCPUs (AMD EPYC, Intel Xeon)."]}